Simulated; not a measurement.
{"title": "The residual resistivity of NbSi2 (C40) with vacancies on sites of Nb, 12.2 for each 100 of all its sites, which is 37% of its Nb sites", "composition, at.%": {"Nb": 24.1, "Si": 75.9}, "the perfect crystal": "NbSi2 (C40), P6_222 (180)", "series": ["The residual resistivity of NbSi2 (C40) with vacancies on sites of Nb", "The residual resistivity of NbSi2 (C40) with defects, about 12 for each 100 of all the crystal's sites", "The residual resistivity of silicides with vacancies on sites of the other element, about 12 for each 100 of all the crystal's sites"], "method": "The Kubo–Greenwood formula, summed by our own script on the levels and velocities of plane-wave PAW DFT in VASP 6.6.1, in r²SCAN, PBEsol and LDA, all on structures that PBEsol relaxed at 400 eV on 2×2×2 k-points. Each method has one self-consistent run on each cell, on 8 other inequivalent k-points, at 400 eV, with a Gaussian smearing of 0.1 eV and the PBE PAW datasets Si and Nb_pv. The runs have no spin, and no moments were tried. A periodic cell conducts perfectly by itself, so each one's conductivity, as a mean over directions, was summed with an added scattering rate η of 0.1 to 0.5 eV (a Lorentzian's half width), and fitted to 1/(ρ + aη) + cη. The result is the cells' mean ρ, and the extrapolation is our own. The atoms are at rest, so it leaves out phonons, as well as grain boundaries, surfaces, spin–orbit coupling and localisation beyond the cell.", "structures found by": "Three supercells of different shapes each had 63 Nb and 126 Si sites. In each, 23 random Nb atoms were taken out. Each cell was shaken and relaxed on the learned potential PET-MAD, and PBEsol then relaxed its atoms and its cell. The disorder is frozen in, and wasn't annealed. We didn't calculate whether the crystal would hold so much, or would hold it in this form, so a real film may instead have other defects, clusters or a second phase.", "our tests": "We compared about 680 of our results with about 3 defects for each 100 sites, in PBEsol, with the dilute limit by another method and program, which they needn't match exactly. In hosts with ample carriers, about 530 defects with no spin gave a median of 0.99 times that limit, with four fifths between 0.78 and 1.22 times, and all between 0.3 and 2.5. Another 70 weak scatterers, whose limit is under 5 µΩ·cm, gave 0.8 to 2.3 times, and 34 that were run with spin 0.2 to 1.9. In semimetals and other hosts with few carriers, 46 gave 0.1 to 3.3 times. That leaves out the cases that we call unresolved and ten whose guests lay in another place, and no larger amount was compared. The functionals share these errors, so their spread is no bound on them.", "lab check": "This method narrowly passed its lab check on crystals. r²SCAN (or PBEsol, for three with moments) was off by a factor of 1.32 on average, where our limit for passing is 1.35, against the measured residual resistivities of 21 crystals with 2 to 26% of vacancies or solutes. It gave 0.6 to 1.3 times the measured value, but 3.5 times for one nitride whose perfect crystal is unstable. It put in the right order all ten pairs that differ only in amount, and whose measured values differ by over 20%. None had interstitials or exchanged atoms, and none was of NiAl, TiN, Ru, Mo, Rh or Ir.", "results": {"r²SCAN": {"the residual resistivity, in µΩ·cm": 207, "the same from each cell alone, µΩ·cm": [233, 187, 202], "the same from η of 0.2 to 0.6 eV, µΩ·cm": 207, "the same for the perfect crystal, which should give zero, µΩ·cm": 6.4, "states at the Fermi level, per eV and atom": 0.33, "the perfect crystal's states there": 0.37}, "PBEsol": {"the residual resistivity, in µΩ·cm": 199, "the same from each cell alone, µΩ·cm": [222, 182, 194], "the same from η of 0.2 to 0.6 eV, µΩ·cm": 199, "the same for the perfect crystal, which should give zero, µΩ·cm": 7.4, "states at the Fermi level, per eV and atom": 0.37, "the perfect crystal's states there": 0.4}, "LDA": {"the residual resistivity, in µΩ·cm": 199, "the same from each cell alone, µΩ·cm": [221, 182, 193], "the same from η of 0.2 to 0.6 eV, µΩ·cm": 199, "the same for the perfect crystal, which should give zero, µΩ·cm": 7.4, "states at the Fermi level, per eV and atom": 0.37, "the perfect crystal's states there": 0.4}}, "the methods' range, as % of their mean": 4, "the resistivity over the number of defects for each 100 of all the sites, µΩ·cm": {"r²SCAN": 17, "PBEsol": 16, "LDA": 16}, "each element's rough share of the states at the Fermi level within the atoms' spheres, in r²SCAN, %": {"Nb": 66, "Si": 34}, "the relaxed cells, in PBEsol": {"density, g/cm³": 4.62, "the perfect crystal's density, g/cm³": 5.71, "swelling over the perfect crystal with as many sites, % by volume (unsure by 0.5 points or more)": -4.5, "the largest principal strain of any cell against the perfect crystal, at equal volumes, % (unsure by up to 2 points)": 2.0, "rms move of the atoms from their sites, Å": 0.24, "shortest and typical distance from an atom of the first element to the nearest of the second, Å": {"Nb–Nb": [3.02, 3.14], "Nb–Si": [2.48, 2.58], "Si–Si": [2.36, 2.5]}}, "the first cell": {"vectors, Å": [[-11.667, 4.09, 0.052], [2.362, 4.011, -13.036], [-6.978, -12.284, -6.577]], "atoms, Å": [["Si", -9.31, -1.44, -16.3], ["Si", -12.87, -0.86, -14.03], ["Si", -12.76, -4.75, -5.44], ["Si", -11.68, -2.83, -16.46], ["Si", -8.29, -3.6, -14.17], ["Si", -12.7, -7.49, -5.34], ["Si", -6.95, -5.45, -9.81], ["Si", -10.54, -4.75, -7.65], ["Si", -8.1, -4.93, -12.02], ["Si", -9.42, -6.77, -9.95], ["Si", -5.93, -7.72, -7.77], ["Si", -8.01, -7.58, -11.74], ["Si", -4.61, -1.45, -16.31], ["Si", -8.18, -0.76, -14.12], ["Si", -8.08, -4.77, -5.45], ["Si", -7.03, -2.97, -16.29], ["Si", -3.43, -3.55, -14.15], ["Si", -8.18, -7.57, -5.43], ["Si", -9.21, -1.34, -9.77], ["Si", -12.83, -0.63, -7.53], ["Si", -10.41, -0.63, -11.89], ["Si", -11.74, -2.64, -9.82], ["Si", -8.03, -3.44, -7.63], ["Si", -10.65, -3.31, -11.86], ["Si", -9.15, -1.21, -3.24], ["Si", -10.41, 3.22, -13.96], ["Si", -10.41, -0.66, -5.4], ["Si", -11.62, -2.82, -3.24], ["Si", -5.72, 0.65, -13.96], ["Si", -10.51, -3.45, -5.42], ["Si", -13.83, -1.31, -9.73], ["Si", -5.84, -4.78, -7.65], ["Si", -3.27, -4.89, -11.98], ["Si", -4.56, -7.03, -9.78], ["Si", -12.8, -3.47, -7.71], ["Si", -15.36, -3.93, -12.09], ["Si", -13.93, -1.31, -3.21], ["Si", -3.54, -0.74, -14.1], ["Si", -3.41, -4.79, -5.43], ["Si", -2.27, -2.95, -16.33], ["Si", -10.43, 0.69, -14.0], ["Si", -15.2, -3.64, -5.42], ["Si", -4.71, -1.57, -9.66], ["Si", -7.85, -0.72, -7.79], ["Si", -5.9, -0.74, -11.76], ["Si", -6.86, -2.79, -9.74], ["Si", -3.43, -3.44, -7.63], ["Si", -5.88, -3.55, -11.94], ["Si", -4.71, -1.29, -3.3], ["Si", -5.7, 3.14, -13.83], ["Si", -5.82, -0.93, -5.93], ["Si", -6.94, -2.82, -3.26], ["Si", -1.02, 0.52, -14.1], ["Si", -5.81, -3.4, -5.5], ["Si", -6.97, 2.48, -9.42], ["Si", -10.51, 3.5, -7.6], ["Si", -7.95, 3.3, -11.95], ["Si", -9.34, 1.41, -10.02], ["Si", -6.02, 1.2, -7.28], ["Si", -8.1, 0.51, -11.92], ["Si", -7.02, 2.76, -3.06], ["Si", -10.41, 3.33, -1.11], ["Si", -8.16, 3.46, -5.63], ["Si", -9.15, 1.37, -3.12], ["Si", -5.76, 0.56, -1.12], ["Si", -8.08, 0.75, -5.77], ["Si", -11.51, 2.64, -9.87], ["Si", -3.47, -0.62, -7.77], ["Si", -1.19, -0.79, -11.84], ["Si", -2.28, -2.76, -9.77], ["Si", -10.21, 0.69, -7.54], ["Si", -12.79, 0.56, -11.88], ["Si", -11.67, 2.77, -3.21], ["Si", -3.37, -0.65, -1.15], ["Si", -1.21, -0.59, -5.33], ["Si", -2.33, -2.75, -3.23], ["Si", -7.94, 4.68, -14.04], ["Si", -12.84, 0.67, -5.37], ["Si", -2.1, 2.18, -9.7], ["Si", -5.4, 3.68, -7.95], ["Si", -3.47, 3.32, -11.8], ["Si", -4.63, 1.99, -10.05], ["Si", -1.17, 0.63, -7.73], ["Si", -3.39, 0.52, -11.77], ["Si", -9.54, -9.88, -9.99], ["Si", -12.91, -8.81, -7.57], ["Si", -10.33, -8.61, -12.03], ["Si", -4.92, 1.36, -3.37], ["Si", -1.12, 0.65, -1.11], ["Si", -3.51, 0.68, -5.35], ["Si", -12.13, -5.31, -16.59], ["Si", -14.85, -4.73, -14.51], ["Si", -12.84, -5.07, -18.93], ["Si", -6.81, 5.08, -9.57], ["Si", -10.24, -7.29, -14.19], ["Si", -5.77, 4.77, -12.01], ["Si", -11.61, -5.49, -9.93], ["Si", -14.92, -4.72, -7.94], ["Si", -13.38, -5.23, -11.64], ["Si", -14.02, -6.85, -9.89], ["Si", -10.43, -7.54, -7.68], ["Si", -12.92, -7.81, -12.07], ["Si", -9.38, 6.66, -9.59], ["Si", -8.18, -8.81, -14.26], ["Si", 1.18, 3.35, -11.77], ["Si", 0.21, 1.33, -9.69], ["Si", -8.36, 5.15, -7.48], ["Si", -10.48, 4.58, -11.87], ["Si", -16.72, -5.62, -9.26], ["Si", -8.26, -8.84, -7.6], ["Si", -5.89, -8.92, -11.47], ["Si", -0.09, 1.16, -3.24], ["Si", -15.16, -7.38, -7.61], ["Si", -10.46, 4.89, -5.55], ["Si", -13.87, -1.51, -16.28], ["Si", -5.91, -4.79, -14.1], ["Si", -5.75, -9.07, -5.49], ["Si", -4.92, -7.15, -16.21], ["Si", -12.83, -3.44, -13.56], ["Si", -15.3, -3.47, -18.87], ["Si", -7.07, -5.65, -16.21], ["Si", -10.68, -4.6, -14.7], ["Si", -8.18, -4.82, -18.47], ["Si", -9.43, -6.05, -16.2], ["Si", -6.44, -7.19, -14.32], ["Si", -1.18, 4.62, -11.91], ["Nb", -10.53, -2.11, -14.09], ["Nb", -8.15, -6.18, -7.63], ["Nb", -10.44, -6.13, -5.46], ["Nb", -5.84, -2.13, -14.11], ["Nb", -4.65, -4.3, -16.31], ["Nb", -10.44, -2.04, -7.61], ["Nb", -9.31, -4.09, -9.82], ["Nb", -12.78, -2.07, -5.43], ["Nb", -8.03, 1.98, -14.16], ["Nb", -6.91, -0.1, -16.27], ["Nb", -5.72, -6.27, -11.97], ["Nb", -15.15, -2.14, -7.55], ["Nb", -5.79, -6.23, -5.5], ["Nb", -12.8, 1.92, -14.1], ["Nb", -11.61, -0.12, -16.23], ["Nb", -8.18, -2.16, -11.98], ["Nb", -4.56, -4.25, -9.84], ["Nb", -8.11, -2.01, -5.48], ["Nb", -3.36, 1.96, -14.09], ["Nb", -4.64, -4.16, -3.25], ["Nb", -10.42, 2.07, -5.36], ["Nb", -3.5, -2.19, -11.96], ["Nb", -12.74, 2.05, -7.54], ["Nb", -11.52, 0.01, -9.64], ["Nb", -3.5, -2.03, -5.46], ["Nb", -10.38, 6.0, -14.01], ["Nb", -11.59, 0.0, -3.2], ["Nb", -3.47, 2.09, -7.59], ["Nb", -10.5, -10.22, -7.68], ["Nb", -8.11, 6.09, -11.83], ["Nb", -12.71, -6.12, -14.06], ["Nb", -12.82, -6.17, -7.64], ["Nb", -11.68, -8.2, -9.81], ["Nb", -1.08, 1.94, -11.97], ["Nb", -9.16, 3.99, -9.76], ["Nb", -1.15, 2.07, -5.48], ["Nb", -9.3, 4.08, -3.31], ["Nb", -5.85, -6.24, -18.45], ["Nb", -3.57, -6.31, -14.15], ["Nb", -10.49, -6.25, -18.54]]}, "run_times": ["relaxations with the learned potential PET-MAD, and not DFT, 4 runs (166 to 189 atoms): 27 to 93 s each on 4 vCPUs (AMD EPYC, Intel Xeon).", "PBEsol relaxation, in VASP, 8 runs (166 to 189 atoms): 319 to 3,195 s each on 32 vCPUs (AMD EPYC).", "r²SCAN single point with optical matrix elements, in VASP, 6 runs (166 to 189 atoms): 1,158 to 2,365 s each on 32 vCPUs (AMD EPYC, Intel Xeon).", "PBEsol single point with optical matrix elements, in VASP, 6 runs (166 to 189 atoms): 1,040 to 1,901 s each on 32 vCPUs (AMD EPYC, Intel Xeon).", "LDA single point with optical matrix elements, in VASP, 6 runs (166 to 189 atoms): 868 to 1,474 s each on 32 vCPUs (AMD EPYC, Intel Xeon)."]}